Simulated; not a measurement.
{"formula": "CuTe", "space_group": "Pmmn", "property": "relaxed structure and ground state", "method": {"name": "vdW-DF-cx", "program": "VASP 6.6.1", "in_general": "The crystal is relaxed with density functional theory in VASP, a plane-wave PAW code, using vdW-DF-cx, a nonlocal van der Waals functional, with spin. DFT starts from a learned potential's guess (PET-MAD or PET-OMat) where that lies near the starting structure, and from the starting structure too where the guess goes far. A few collinear magnetic orders are tried wherever a moment survives, and the relaxation keeps the starting symmetry unless such an order lowers it. All this is at 0 K, for perfectly ordered crystals, without zero-point energy, spin–orbit coupling or a Hubbard U. VASP gives the energies, forces and stresses, and our own optimiser moves the atoms and the cell, with the stress corrected for the finite cutoff."}, "values": {"volume_Å3_per_atom": 21.95, "density_g_per_cm3": 7.23, "formation_energy_eV_per_atom": -0.039, "band_gap_eV": 0.0, "magnetic_order": "none"}, "structure": {"origin_choice": 2, "cell": {"a": 3.176, "b": 3.974, "c": 6.954}, "sites": [["Cu", "2a", 0.25, 0.25, 0.0401], ["Te", "2b", 0.25, 0.75, 0.2798]], "relaxed_in": "vdW-DF-cx", "starting_structure": "a measured one from the Crystallography Open Database", "before_relaxation": {"space_group": "Pmmn", "origin_choice": 2, "cell": {"a": 3.155, "b": 4.092, "c": 6.956}, "sites": [["Cu", "2a", 0.25, 0.25, 0.0473], ["Te", "2b", 0.25, 0.75, 0.2787]]}}, "measured": ["Measured at an unlisted temperature: a = 3.155 Å, b = 4.092 Å and c = 6.956 Å (Pertlik, Mineralogy and Petrology 71, 149, 2001; COD 1526237). The relaxed volume is 2.3% smaller. In the measured cell, the relaxed fractional coordinates put every atom within 0.05 Å of its measured place."], "notes_on_the_results": {"notes": ["Relaxed CuTe: space group Pmmn, 4 atoms in the primitive cell, 21.95 Å³ per atom, 7.23 g/cm³", "Neighbours: Cu has 4 Te (2 at 2.59 and 2 at 2.73 Å) and 6 Cu (4 at 2.60 and 2 at 3.18 Å). Te has 4 Cu (2 at 2.59 and 2 at 2.73 Å) and 2 Te at 3.18 Å.", "The strongest bonds, judged by their lengths, form layers, and the shortest contact between those is Te–Te at 3.98 Å.", "Formation energy: −0.039 eV per atom, from fcc Cu (space group Fm-3m) and trigonal Te (space group P3_121).", "Magnetism: no moments. No lower state came from starting with parallel spins.", "Band gap (vdW-DF-cx): none, so it is a metal. The density of states at the Fermi level, averaged over about 0.1 eV, is 0.36 per eV per atom."]}, "run_times": {"this_calculation": ["VASP, vdW-DF-cx single point, 3 runs (4 atoms, light settings): from 18 s (48 k-points, spin-polarised) to 34 s (240 k-points, spin-polarised) on 16 vCPUs, summing to 70 s.", "The learned potential PET-OMat, finite-difference Hessian to precondition DFT's relaxation, 2 runs (4 atoms): 8 to 10 s each on 4 vCPUs (AMD EPYC).", "VASP, vdW-DF-cx relaxation, 2 runs (4 atoms): 2.4 min (210 k-points, 7 steps) and 6.1 min (1,248 k-points, 4 steps) on 16 vCPUs (AMD EPYC).", "VASP, vdW-DF-cx single point with band energies (4 atoms, 480 k-points, bands at 236 k-points): 71 s on 16 vCPUs (AMD EPYC).", "Together these used 2.9 vCPU-hours."]}}